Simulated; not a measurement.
{"formula": "Zr2Ni2Cu", "space_group": "P4/mbm", "property": "relaxed structure and formation energy", "method": {"name": "r²SCAN", "program": "dft", "known_error": "On alloys and other crystals with few anions or none in our tests, it missed measured formation enthalpies by 0.05 eV per atom and volumes by 1.5% on average. Its competing phases and elements may have used any of our builds. Put on one zero, their energies agreed within 0.13 meV per atom in nine of ten, but about one magnetic run in fifty ended in another state."}, "notes": ["A learned potential took the relaxation's first steps, and DFT finished it. No distortion of lower symmetry was looked for, except any that an order of spins or orbitals brings, so the crystal may be unstable against one.", "The hull is built from a list of measured and predicted phases of these elements, in the same method. Most of those were relaxed by a learned potential and then loosely by DFT, which in a few left the potential's cell as it was.", "In our tests the cohesive energies of 22 transition metals missed by 0.4 eV per atom on average, and a compound carries its elements' errors in proportion.", "The states at the Fermi level are averaged over about 0.1 eV.", "The formation energy is relative to ω-Zr (lower in r²SCAN than its usual form), ferromagnetic fcc Ni and fcc Cu."], "values": {"formation_energy_eV_per_atom": -0.334, "energy_above_hull_meV_per_atom": 57, "cohesive_energy_eV_per_atom": 5.25, "band_gap_eV": 0.0, "states_at_fermi_level_per_eV_per_atom": 0.68, "unenhanced_sommerfeld_coefficient_mJ_per_K2_per_mol_of_atoms": 1.61, "density_g_per_cm3": 7.71, "volume_Å3_per_atom": 15.65, "magnetic_order": "none", "dimensions_of_bonding": 3, "is_polar": false, "nearest_neighbours_Å": {"Ni–Ni": 2.45, "Zr–Ni": 2.54, "Ni–Cu": 2.71}, "neighbours": {"Zr": "6 Ni (2 at 2.54 and 4 at 2.68 Å), 4 Cu at 3.03 Å and 2 Zr at 3.31 Å", "Ni": "1 Ni at 2.45 Å, 6 Zr (2 at 2.54 and 4 at 2.68 Å) and 2 Cu at 2.71 Å", "Cu": "4 Ni at 2.71 Å, 8 Zr at 3.03 Å and 2 Cu at 3.31 Å"}, "lowest_mixture_of_other_formulas": [{"formula": "ZrNiCu", "space_group": "Cmcm", "share_of_atoms": 0.6, "formation_energy_eV_per_atom": -0.348, "structure_is_by_analogy": true}, {"formula": "ZrNi", "space_group": "Cmcm", "share_of_atoms": 0.4, "formation_energy_eV_per_atom": -0.456, "structure_is_from": "the Materials Project"}], "energy_above_that_mixture_meV_per_atom": 57}, "structure": {"cell": {"a": 6.874, "c": 3.312}, "sites": [["Zr", "4g", 0.1764, 0.6764, 0], ["Ni", "4h", 0.3742, 0.8742, 0.5], ["Cu", "2b", 0, 0, 0.5]], "relaxed_in": "r²SCAN", "before_relaxation": {"source": "a calculated one from the Alexandria database", "space_group": "P4/mbm", "cell": {"a": 6.932, "c": 3.345}, "sites": [["Zr", "4g", 0.1761, 0.6761, 0], ["Ni", "4h", 0.3744, 0.8744, 0.5], ["Cu", "2b", 0, 0, 0.5]]}}, "notes_on_the_results": {"notes": ["Another structure of this formula, one from Alexandria in space group Immm, lies 17 meV per atom below the crystal. That structure has a formation energy of −0.351 eV per atom and 15.4 Å³ per atom, and is listed with 5 atoms in its primitive cell. On its own mesh of k-points, that structure's gap is zero in r²SCAN.", "No lower state came from starting with parallel or opposed spins."]}, "run_times": {"relaxation_and_ground_state": ["The learned potential PET-OMat, first guess at the structure, which DFT may not use (10 atoms): 8 s on 4 vCPUs (AMD EPYC).", "r²SCAN single point, 11 runs: from 9 s (10 atoms, 275 k-points, light settings) to 45 s (20 atoms, 108 k-points, spin-polarised, light settings) on 4 vCPUs (Intel Xeon), summing to 4.6 min.", "r²SCAN single point (20 atoms, 108 k-points, spin-polarised, light settings): 26 s on 16 vCPUs (Intel Xeon).", "r²SCAN relaxation (10 atoms, 252 k-points, 5 steps): 32 s on 4 vCPUs (Intel Xeon).", "r²SCAN relaxation (10 atoms, 550 k-points, 5 steps): 19 s on 16 vCPUs (Intel Xeon).", "r²SCAN single point with band energies (10 atoms, 256 k-points, bands at 158 k-points): 14 s on 16 vCPUs (Intel Xeon).", "Together these used 37 vCPU-minutes."]}}